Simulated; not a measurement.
{"formula": "Sc8FeGa2", "space_group": "C2/m", "property": "relaxed structure and formation energy", "method": {"name": "r²SCAN", "program": "dft", "known_error": "On magnetic metals in our tests, it missed measured formation enthalpies by 0.08 eV per atom and volumes by 2% on average. Its competing phases and elements may have used any of our builds. Put on one zero, their energies agreed within 0.13 meV per atom in nine of ten, but about one magnetic run in fifty ended in another state."}, "notes": ["A learned potential took the relaxation's first steps, and DFT finished it. No distortion of lower symmetry was looked for, except any that an order of spins or orbitals brings, so the crystal may be unstable against one.", "The hull is built from a list of measured and predicted phases of these elements, in the same method. Most of those were relaxed by a learned potential and then loosely by DFT, which in a few left the potential's cell as it was.", "In our tests the cohesive energies of 22 transition metals missed by 0.4 eV per atom on average, and a compound carries its elements' errors in proportion.", "The states at the Fermi level are averaged over about 0.1 eV.", "A label such as Sc1 counts that element's sites, in the structure's order.", "The formation energy is relative to hcp Sc (ferromagnetic in r²SCAN, unlike the real metal; the moments lower that metal by about 40 meV per Sc atom), ferromagnetic bcc Fe and α-Ga.", "Our list of phases has no other structure of this formula, so none was compared.", "r²SCAN puts the magnetic metals Cr, Fe and Co too low in energy beside many of their compounds, so one that has been made can seem unstable, most of all where that element is among its competing phases. In our tests, the formation energies of CoSb, Co₂P, Zr₂Co, HfCo₂, FeGe, FeSi and Cr₃Si lay about 0.1 to 0.2 eV per atom above measured ones, but those of Pt's alloys with Cr or Fe (CrPt₃, FePt, FePt₃ and Fe₃Pt) lay about as far below.", "r²SCAN can give a metal moments that are too large, or that the real one lacks, and can choose the wrong order."], "values": {"formation_energy_eV_per_atom": -0.253, "energy_above_hull_meV_per_atom": 66, "cohesive_energy_eV_per_atom": 4.12, "band_gap_eV": 0.0, "states_at_fermi_level_per_eV_per_atom": 0.64, "unenhanced_sommerfeld_coefficient_mJ_per_K2_per_mol_of_atoms": 1.51, "density_g_per_cm3": 4.05, "volume_Å3_per_atom": 20.69, "magnetic_order": "ferrimagnetic", "kind_of_order_is_decided_in_this_method": true, "net_moment_μB_per_formula_unit": 2.98, "dimensions_of_bonding": 3, "is_polar": false, "nearest_neighbours_Å": {"Sc–Fe": 2.49, "Sc–Ga": 2.82}, "neighbours": {"Sc1": "1 Fe at 2.49 Å, 2 Ga at 2.98 Å and 9 Sc at 2.99 to 3.68 Å", "Sc2": "1 Fe at 2.55 Å, 3 Ga (1 at 2.87 and 2 at 3.03 Å) and 8 Sc at 3.07 to 3.68 Å", "Sc3": "3 Ga (1 at 2.82 and 2 at 3.11 Å) and 8 Sc at 3.11 to 3.32 Å", "Sc4": "2 Fe at 2.87 Å, 2 Ga at 2.89 and 3.31 Å and 8 Sc at 2.99 to 3.39 Å", "Fe": "8 Sc (2 at 2.49, 2 at 2.55 and 4 at 2.87 Å) [distorted cube]", "Ga": "10 Sc at 2.82 to 3.31 Å"}, "lowest_mixture_of_other_formulas": [{"formula": "Sc2Ga", "space_group": "P6_3/mmc", "share_of_atoms": 0.545, "formation_energy_eV_per_atom": -0.543, "structure_is_by_analogy": true}, {"formula": "Sc", "share_of_atoms": 0.318}, {"formula": "ScFe2", "space_group": "Fd-3m", "share_of_atoms": 0.136, "formation_energy_eV_per_atom": -0.164, "structure_is_from": "the Materials Project"}], "energy_above_that_mixture_meV_per_atom": 66}, "structure": {"cell": {"a": 15.894, "b": 4.893, "c": 6.354, "beta": 112.9}, "sites": [["Sc", "4i", 0.0981, 0, 0.4162], ["Sc", "4i", 0.1486, 0, 0.9338], ["Sc", "4i", 0.304, 0, 0.7353], ["Sc", "4i", 0.4871, 0, 0.2224], ["Fe", "2a", 0, 0, 0], ["Ga", "4i", 0.3224, 0, 0.3114]], "relaxed_in": "r²SCAN", "before_relaxation": {"source": "a calculated one from the Alexandria database", "space_group": "C2/m", "cell": {"a": 16.009, "b": 4.867, "c": 6.325, "beta": 112.69}, "sites": [["Sc", "4i", 0.0947, 0, 0.4171], ["Sc", "4i", 0.1484, 0, 0.9364], ["Sc", "4i", 0.3034, 0, 0.7288], ["Sc", "4i", 0.4863, 0, 0.2205], ["Fe", "2a", 0, 0, 0], ["Ga", "4i", 0.3226, 0, 0.3073]]}}, "run_times": {"relaxation_and_ground_state": ["The learned potential PET-OMat, first guess at the structure, which DFT may not use (11 atoms): 8 s on 4 vCPUs (Intel Xeon).", "r²SCAN single point, 2 runs (11 atoms): 7 s (144 k-points, light settings) and 45 s (48 k-points, spin-polarised) on 4 vCPUs.", "r²SCAN single point, 23 runs (spin-polarised): from 7 s (11 atoms, 144 k-points, light settings) to 2.7 min (22 atoms, 98 k-points, light settings) on 16 vCPUs, summing to 16 min.", "r²SCAN relaxation, 2 runs (11 atoms, spin-polarised): 27 s (144 k-points, 8 steps) and 66 s (200 k-points, 11 steps) on 16 vCPUs (AMD EPYC).", "r²SCAN single point, 2 runs (22 atoms, spin-polarised, light settings): 58 s (72 k-points) and 67 s (96 k-points) on 16 vCPUs.", "r²SCAN single point with band energies (11 atoms, 384 k-points, bands at 282 k-points, spin-polarised): 39 s on 16 vCPUs (AMD EPYC).", "Together these used 5.5 vCPU-hours."]}}